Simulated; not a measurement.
{"formula": "Sr3Pd3Zn", "space_group": "C2/m", "property": "relaxed structure and formation energy", "method": {"name": "r²SCAN", "program": "dft", "known_error": "On alloys and other crystals with few anions or none in our tests, it missed measured formation enthalpies by 0.05 eV per atom and volumes by 1.5% on average. Its competing phases and elements may have used any of our builds. Put on one zero, their energies agreed within 0.13 meV per atom in nine of ten, but about one magnetic run in fifty ended in another state."}, "notes": ["A learned potential took the relaxation's first steps, and DFT finished it. No distortion of lower symmetry was looked for, except any that an order of spins or orbitals brings, so the crystal may be unstable against one.", "The hull is built from a list of measured and predicted phases of these elements, in the same method. Most of those were relaxed by a learned potential and then loosely by DFT, which in a few left the potential's cell as it was.", "In our tests the cohesive energies of 22 transition metals missed by 0.4 eV per atom on average, and a compound carries its elements' errors in proportion.", "The states at the Fermi level are averaged over about 0.1 eV.", "A label such as Sr1 counts that element's sites, in the structure's order.", "The formation energy is relative to fcc Sr (ferromagnetic in r²SCAN, unlike the real metal; the moments lower that metal by about 8 meV per Sr atom), fcc Pd (ferromagnetic in r²SCAN, unlike the real metal; the moments lower that metal by about 10 meV per Pd atom) and hcp Zn."], "values": {"formation_energy_eV_per_atom": -0.592, "energy_above_hull_meV_per_atom": 15, "cohesive_energy_eV_per_atom": 3.33, "band_gap_eV": 0.0, "states_at_fermi_level_per_eV_per_atom": 0.35, "unenhanced_sommerfeld_coefficient_mJ_per_K2_per_mol_of_atoms": 0.83, "density_g_per_cm3": 6.07, "volume_Å3_per_atom": 25.29, "magnetic_order": "none", "dimensions_of_bonding": 3, "is_polar": false, "nearest_neighbours_Å": {"Pd–Zn": 2.57, "Pd–Pd": 2.76, "Sr–Pd": 3.14}, "neighbours": {"Sr1": "7 Pd (4 at 3.15, 2 at 3.32 and 1 at 3.61 Å), 4 Zn (2 at 3.20, 1 at 3.31 and 1 at 3.42 Å) and 4 Sr (1 at 3.79, 2 at 3.89 and 1 at 3.95 Å)", "Sr2": "7 Pd (2 at 3.21, 2 at 3.24 and 3 at 3.32 Å) and 6 Sr at 3.80 to 4.05 Å", "Sr3": "6 Pd at 3.14 to 3.47 Å, 2 Zn at 3.47 Å and 6 Sr at 3.80 to 4.05 Å", "Pd1": "3 Zn (2 at 2.57 and 1 at 2.70 Å), 1 Pd at 2.88 Å and 5 Sr (2 at 3.15, 1 at 3.21 and 2 at 3.32 Å)", "Pd2": "2 Pd at 2.76 and 2.77 Å (111° apart) and 7 Sr at 3.16 to 3.32 Å", "Pd3": "1 Zn at 2.65 Å, 1 Pd at 2.77 Å (Zn–Pd–Pd 119°) and 7 Sr at 3.14 to 3.47 Å", "Zn": "4 Pd (2 at 2.57, 1 at 2.65 and 1 at 2.70 Å), 6 Sr at 3.20 to 3.47 Å and 2 Zn at 3.49 Å"}, "lowest_mixture_of_other_formulas": [{"formula": "Sr2Pd2Zn", "space_group": "Immm", "share_of_atoms": 0.714, "formation_energy_eV_per_atom": -0.606, "structure_is_from": "OQMD"}, {"formula": "SrPd", "space_group": "Cmcm", "share_of_atoms": 0.286, "formation_energy_eV_per_atom": -0.606, "structure_is_from": "the Materials Project"}], "energy_above_that_mixture_meV_per_atom": 14}, "structure": {"cell": {"a": 11.416, "b": 4.38, "c": 15.181, "beta": 111.14}, "sites": [["Sr", "4i", 0.0269, 0, 0.3839], ["Sr", "4i", 0.1016, 0, 0.9229], ["Sr", "4i", 0.2446, 0, 0.2322], ["Pd", "4i", 0.365, 0, 0.4585], ["Pd", "4i", 0.3917, 0, 0.9206], ["Pd", "4i", 0.4467, 0, 0.7571], ["Zn", "4i", 0.2596, 0, 0.5917]], "relaxed_in": "r²SCAN", "before_relaxation": {"source": "a calculated one from the Alexandria database", "space_group": "C2/m", "cell": {"a": 11.517, "b": 4.413, "c": 15.253, "beta": 111.09}, "sites": [["Sr", "4i", 0.0263, 0, 0.3839], ["Sr", "4i", 0.1023, 0, 0.9227], ["Sr", "4i", 0.2436, 0, 0.2315], ["Pd", "4i", 0.3657, 0, 0.4571], ["Pd", "4i", 0.3905, 0, 0.9209], ["Pd", "4i", 0.4512, 0, 0.7586], ["Zn", "4i", 0.2607, 0, 0.5926]]}}, "notes_on_the_results": {"notes": ["The crystal lies 15 meV per atom above another structure of this formula, one built by analogy with a form of Sr₃Pd₃Ag, in space group Cmcm. That structure has a formation energy of −0.607 eV per atom and 25.1 Å³ per atom, and is listed with 14 atoms in its primitive cell. On its own mesh of k-points, that structure's gap is zero in r²SCAN.", "The relaxed crystal is itself among the listed phases, one from Alexandria.", "No lower state came from starting with parallel spins."]}, "run_times": {"relaxation_and_ground_state": ["The learned potential PET-MAD, first guess at the structure, which DFT may not use (14 atoms): 10 s on 4 vCPUs (Intel Xeon).", "r²SCAN single point, 2 runs (14 atoms): 28 s (108 k-points, light settings) and 35 s (36 k-points, spin-polarised) on 4 vCPUs (Intel Xeon).", "r²SCAN single point, 3 runs (14 atoms): from 8 s (108 k-points, spin-polarised, light settings) to 20 s (288 k-points) on 16 vCPUs, summing to 45 s.", "r²SCAN relaxation (14 atoms, 120 k-points, 5 steps): 24 s on 16 vCPUs (Intel Xeon).", "r²SCAN single point with band energies (14 atoms, 144 k-points, bands at 232 k-points): 46 s on 16 vCPUs (Intel Xeon).", "Together these used 36 vCPU-minutes."]}}